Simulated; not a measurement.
{"fragment": "RuO2", "formula": "RuO2", "covered_by": "I*, 6 in the cell, or 5.9 a nm²", "face": "Ru(0001)", "about": "Part of a network of reactions for the thermal atomic layer deposition of Ru on itself. The slab was cut from the crystal at rev-vdW-DF2's lattice (a = 2.711, c = 4.276 Å), and is 6.4 Å thick, with its lowest 50% of atoms held. In rev-vdW-DF2's tests of this slab with Cl, CO and an adatom, a finer k-mesh than the energies' moved an energy of adsorption by up to 0.01 eV (0.5%), a wider cell (where the site was the same) by 0.01 eV (0.6%), and more held layers by 0.07 eV (3.3%), where the percentages are of those energies' mean size.", "method": "Plane-wave PAW DFT in our DFT code. rev-vdW-DF2 made the structures and vibrations, from starts that learned potentials proposed, and r²SCAN+rVV10, optB88-vdW and RPBE are single points on those structures. optB88-vdW is close kin to rev-vdW-DF2, so their agreement shows little. RPBE has no dispersion, so it binds large fragments too weakly, to the slab and to each other. A star marks what is adsorbed. Energies are electronic, with no zero-point energy unless they say so. PET-MAD ran with D3 dispersion. The slab is Ru64, with its lowest 32 atoms held, in a cell of 1.02 nm² by 22.5 Å, with a dipole correction. Its k-mesh is 2×2 shifted for structures and 3×3 shifted for energies, which are extrapolated from a Gaussian smearing of 0.2 eV. Each energy had a search for lower electronic states. rev-vdW-DF2's also tested for a magnet, and the other methods have spin only where it found one. In a bond or a structure the slab's atoms are marked (s) and the layer's (l), and z is from the slab's highest atom under the layer alone. Atoms count as bonded within 1.22 times the sum of their covalent radii plus 0.1 Å, and hollows of different stacking aren't told apart. Wavenumbers are with the slab held still, so by the reduced mass the stretch of a bond to one of its atoms is too low, by up to about half where that atom is much the lighter. The layer is held still too, so the stretch of a heavy atom's bond to one of its light atoms can be several times too low. The layer's copies are spectators, and whatever the equation names is added to them. Every structure has that same count, which stay whole on the slab but are arranged anew, and its energy is taken against the layer alone, as its own search arranged it, which needn't be the lowest way. What is added can squeeze the spectators into the rest of a small cell, which can cost more than on a wide face at this coverage. Only a metal atom that is added, bare or in a complex, may bond to spectators, and not if one of its ligands is their like. Any other bond to one counts as another species, and so as another step. Whether such a layer would form, or last at a process's temperature, isn't tested here.", "the_layer_alone_in_rev-vdW-DF2": {"copies_by_their_bonds": {"I to 3 Ru": 6}}, "known_errors": ["Against 9 binding energies of H, O and small molecules on Ru, Rh and Ir, derived from measurements, the mean absolute error was 0.33 eV (29% of the mean size) in rev-vdW-DF2, 0.49 (43%) in r²SCAN+rVV10, 0.33 (29%) in optB88-vdW and 0.29 (25%) in RPBE. In rev-vdW-DF2, all of them were too strong. RPBE's error is mostly that of NH₃ and two alkanes, which it binds too weakly or not at all. In rev-vdW-DF2, 7 differences between them of over 0.2 eV (0.61 on average) were 25% off, and 100% had the right sign. So rev-vdW-DF2 missed our pass mark (0.2 eV and 25%, with differences under 50% off and 85% right in sign). Trends between faces are barely tested. No measured case had a halogen, a precursor or a large ligand, or was on Mo or a compound.", "In all 26 whole reactions that were checked against tabulated enthalpies (of metal halides, carbonyls and RuO₄), all four methods put the way from the gaseous precursor to the film too far uphill, by a mean 1.6 to 1.9 eV a molecule (47% to 57% of the mean size). Their spread doesn't show this error, and how it's shared among the steps is unknown.", "That check is of clean faces. Among spectators only two values were checked, water's binding among O on Ru and CO's barrier to burning among O on Rh (with 0.44 of a layer, against the measured 0.5), and the mean absolute error was 0.18 eV (20% of the mean size) in rev-vdW-DF2, 0.33 (37%) in r²SCAN+rVV10, 0.18 (21%) in optB88-vdW and 0.27 (30%) in RPBE. These are too few for a pass.", "A lower arrangement may exist. A fragment that is no step's reactant has seldom had such a start.", "Of 161 random states and tops on covered faces, a search twice as long from another seed found one lower by over 0.1 eV for 29 (18%), by 1.12 eV at most, and only a higher one for 25. It found one for 1 of the 2 that had none.", "In 14 random cases with no spin in the narrower cells, VASP's r²SCAN+rVV10 gave the saddles' heights over their two ends within 0.008 eV of this program's on average (1.0% of their mean size), and 0.04 eV at worst."], "search": "The learned potential PET-MAD relaxed 56 starts, and then 32 changes to the lowest. Some were set aside, as it broke up (2 starts); two spectators came within bonding distance (1 start). Another learned potential relaxed the lowest again. DFT relaxed 5 of the proposed structures.", "reaction": "RuO2(g) → RuO2*", "its_energy_eV": {"covered": {"rev-vdW-DF2": -4.01, "r²SCAN+rVV10": -4.36, "optB88-vdW": -3.98, "RPBE": -2.39, "range": "1.97 eV, 53% of their mean size (0.38 eV without RPBE)", "signs": "agree"}, "clean": {"rev-vdW-DF2": -5.03, "r²SCAN+rVV10": -5.51, "optB88-vdW": -4.96, "RPBE": -3.54}}, "rise_from_the_clean_face_eV": {"rev-vdW-DF2": 1.02, "r²SCAN+rVV10": 1.15, "optB88-vdW": 0.98, "RPBE": 1.15, "range": "0.17 eV, 16% of their mean size (0.17 eV without RPBE)", "signs": "agree"}, "in_rev-vdW-DF2": {"bonded": "Ru to 3 Ru; O to 1 Ru (×2); Ru to a spectator's I (×2)", "bonded_on_the_clean_face": "Ru to 3 Ru; O to 2 Ru (×2)", "bonds_to_the_slab_Å": {"Ru1–Ru(s)": [2.48, 2.65, 2.79], "O2–Ru(s)": [1.93], "O3–Ru(s)": [1.91]}, "own_bonds_Å": {"Ru1–O2": 1.88, "Ru1–O3": 1.9}, "bader_charge_e": -0.81, "bader_charges_e": {"Ru1": 0.78, "O2": -0.8, "O3": -0.79}, "work_function_eV": {"the_layer_alone": 4.43, "with_it": 4.61}, "wavenumbers_cm-1": "111 136 181 194 258 451 479 572 606", "to_the_nearest_spectators_Å": ["Ru1–I(l) 2.75", "Ru1–I(l) 2.84", "O2–I(l) 2.94"], "structure_Å": "Ru1 0.00 0.00 2.06; O2 -0.97 -1.61 1.90; O3 1.64 -0.95 2.00; Ru(s) -1.19 -1.22 0.03; Ru(s) 1.60 -1.17 0.10; Ru(s) 0.22 1.27 -0.06; I(l) -2.40 1.17 2.73; I(l) 1.30 2.48 2.53; I(l) -3.68 -2.72 2.22"}, "run_times": ["a search for a fragment's layers with the learned potential PET-MAD (74 atoms): 681 s on 16 vCPUs (AMD EPYC).", "anneals by molecular dynamics, and relaxations with a learned potential, and not DFT (70 atoms): 118 s on one shared H100.", "relaxations with a learned potential, and not DFT, 2 runs (70 to 73 atoms): 1 to 2 s each on one shared H100.", "rev-vdW-DF2 relaxation of a slab in our DFT code, 9 runs (70 to 73 atoms): 32 to 640 s each on 16 vCPUs (AMD EPYC, Intel Xeon).", "rev-vdW-DF2 single point on a slab in our DFT code, with a search for lower electronic states, 3 runs (70 to 73 atoms): 19 to 640 s each on 16 vCPUs (AMD EPYC, Intel Xeon).", "a search for a fragment's poses with the learned potential PET-MAD (67 atoms): 90 s on 16 vCPUs (AMD EPYC).", "a search for a fragment's poses among spectators with the learned potential PET-MAD (73 atoms): 188 s on 16 vCPUs (AMD EPYC).", "r²SCAN+rVV10 single point on a slab in our DFT code, with a search for lower electronic states, 2 runs (70 to 73 atoms): 115 to 333 s each on 16 vCPUs (AMD EPYC, Intel Xeon).", "optB88-vdW single point on a slab in our DFT code, with a search for lower electronic states, 2 runs (70 to 73 atoms): 55 to 143 s each on 16 vCPUs (AMD EPYC).", "RPBE single point on a slab in our DFT code, with a search for lower electronic states, 2 runs (70 to 73 atoms): 43 to 59 s each on 16 vCPUs (AMD EPYC).", "rev-vdW-DF2 force constants of an adsorbate by finite differences in our DFT code (73 atoms): 259 s on 16 vCPUs (AMD EPYC)."]}